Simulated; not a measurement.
{"formula": "LaPd2Bi2", "space_group": "P4/nmm", "property": "optical response and colour of a metal", "method": {"name": "r²SCAN+rVV10", "program": "dft", "known_error": "In our tests on 21 metals, its reflectance near 633 nm missed the measured one by 4 percentage points in the median, but by 19 to 28 in copper, TiN and AuAl₂, and in an earlier test by 38 in VN."}, "notes": ["The spectrum is that of independent particles, without local fields or spin–orbit coupling. The free electrons' damping isn't calculated, but taken as 0.1 eV. The transitions between bands are smeared by 0.1 eV, and their lifetimes, which would smooth peaks and dips, are left out.", "A reflectance is a flat surface's at normal incidence, and the colour is that of its mirror reflection in daylight. They and ε are means over polarisations. The film is free-standing and has that mean ε, and the sunlight is AM1.5G. The sphere is far smaller than the wavelength, and a value for a range is a mean over photon energy.", "r²SCAN+rVV10 misplaces the f levels of La, so the transitions from or to them are unreliable.", "The lowest plasmon is taken as the first energy at which ε₁ rises through zero with an ε₂ under 2, or under 5 if that zero is sharp. The strongest peak of energy loss can lie far higher. Over 8 eV ε₁ often grazes zero, so the plasmon can be many eV wide, and another zero could have counted. Its energy hasn't been tested against measurement."], "values": {"unscreened_plasma_energy_of_free_electrons_eV": 3.85, "least_unscreened_plasma_energy_over_polarisations_eV": 3.32, "polarisation_of_plasmon_and_onset": "across c", "lowest_plasmon_eV": 11.22, "interband_onset_eV": null, "reflectance_percent": {"450 nm": 45, "550 nm": 52, "633 nm": 49, "650 nm": 49}, "permittivity_at_633_nm": {"ε1": 1.7, "ε2": 17}, "interband_ε2": {"0.5 eV": 69, "0.75 eV": 43, "1 eV": 29, "1.25 eV": 19, "1.5 eV": 15, "2 eV": 17, "3 eV": 11, "5 eV": 8.3}, "colour_CIELAB": {"L*": 77, "a*": -4, "b*": 6, "C*": 7}, "sunlight_absorbed_by_an_opaque_piece_percent": 44, "daylight_through_a_10_nm_film_percent": 27, "width_of_hyperbolic_range_eV": 0.0, "absorption_of_a_small_sphere_in_water_um2_per_um3": {"400 to 700 nm": 19, "700 to 1350 nm": 7.3}, "mean_interband_ε2_from_800_to_2500_nm": 32}, "structure": {"origin_choice": 2, "cell": {"a": 4.786, "c": 10.7}, "sites": [["La", "2c", 0.25, 0.25, 0.232], ["Pd", "2a", 0.75, 0.25, 0], ["Pd", "2c", 0.25, 0.25, 0.627], ["Bi", "2b", 0.75, 0.25, 0.5], ["Bi", "2c", 0.25, 0.25, 0.8737]], "relaxed_in": "r²SCAN+rVV10", "starting_structure": "a calculated one from the Open Quantum Materials Database"}, "ground_state": {"method": "r²SCAN+rVV10", "program": "dft", "energy_above_hull_meV_per_atom": 64, "magnetic_order": "none"}, "notes_on_the_results": {"notes": ["The free electrons' plasma energy is 3.85 eV (4.1 across c and 3.3 along c). The plasmon is given for light polarised across c, where the crystal conducts best. That polarisation's ε₁ first rises through zero at 1.84 eV, but with an ε₂ of 16 that is too damped to count as a plasmon. The lowest zero that is sharp, or has little loss, is the plasmon at 11.22 eV.", "For light polarised across c, the ε₂ of the transitions between bands is already over 1 at 0.3 eV, the lowest energy that is looked at, so no onset is given. A clear window, in which it stays under 1 just above the plasmon, is looked for only where the plasmon lies under 5 eV.", "At 633 nm, depending on the polarisation, it reflects 50% across c and 47% along c, a contrast of 3 points.", "The absorption of a small sphere of it in water has no strong, clear peak between 0.5 and 5 eV, but rises to 57 μm² per μm³ by 5 eV. The sphere's plasmon needs ε₁ near −3.5 and a small ε₂.", "From 2.71 eV to 3.85 eV, ε₁ is negative for one polarisation and positive for another, and that is the widest of several such stretches. But to count as hyperbolic it has to be larger in size than ε₂ in both, and no such range is 0.05 eV wide. Within that stretch it comes nearest at 3.42 eV, where ε is −1.2 + 10i across c and 1.2 + 10i along c."]}, "run_times": {"this_property": ["r²SCAN+rVV10 single point with independent-particle optics (10 atoms, 256 k-points, 128-point k-mesh for the optics, 191 bands, k·p interpolation between the k-points): 3.1 min on 4 vCPUs (Intel Xeon)."]}}